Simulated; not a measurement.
{"formula": "ScMgIr2Ga2", "space_group": "P-3m1", "property": "Bader charges", "method": {"name": "r²SCAN, with Bader's analysis of the density", "program": "our DFT code", "known_error": "In our tests on over 100 crystals, our DFT code's and VASP's mean charges of an element differed by 0.01 e in the median, and by about 0.3 e at most, in perchlorates, where our DFT code's match a calculation with all the electrons."}, "notes": ["A Bader charge is not an oxidation state: in a salt it's usually smaller, and in an alloy it also counts how the atoms share the space.", "Our own script averages the atoms' charges, and gives any maximum of the density on a bond between two like atoms of a non-metal or metalloid to those atoms.", "Electrons between the atoms, as in an electride, count as an atom's unless the density has a maximum there.", "The values leave out spin–orbit coupling."], "structure": {"cell": {"a": 4.341, "c": 5.797}, "sites": [["Sc", "1a", 0, 0, 0], ["Mg", "1b", 0, 0, 0.5], ["Ir", "2d", "1/3", "2/3", 0.299], ["Ga", "2d", "1/3", "2/3", 0.7613]], "relaxed_in": "r²SCAN", "starting_structure": "a calculated one from the Alexandria database"}, "values": {"mean_charges_e": {"Sc": 1.59, "Mg": 1.61, "Ir": -1.81, "Ga": 0.21}, "mean_basin_volumes_Å3": {"Sc": 10.6, "Mg": 5.1, "Ir": 25.3, "Ga": 14.1}}, "ground_state": {"method": "r²SCAN", "program": "our DFT code", "energy_above_hull_meV_per_atom": 65, "magnetic_order": "none"}, "run_times": {"this_property": ["Our DFT code, r²SCAN single point with Bader charges (6 atoms, 972 k-points): 19 s on 4 vCPUs (AMD EPYC)."]}}